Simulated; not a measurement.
{"formula": "Mg3AgAu", "space_group": "C2/m", "property": "electric field gradients and quadrupole couplings", "method": {"name": "r²SCAN", "program": "dft", "known_error": "These runs use's own PAW data, which differ from the ground state's."}, "notes": ["The gradients are for atoms at rest. Vzz is the tensor's principal value of largest size. A coupling is the size of eQVzz/h, for the isotope's tabulated quadrupole moment Q (Stone, IAEA, INDC(NDS)-0833, 2021). A site's number counts its element's sites in the structure's order.", "Spin–orbit coupling is left out, which can move the gradients at and beside Au. In our tests it moved some heavy elements' by next to nothing, and Bi's in Bi₂Se₃ by over half."], "caution": "Some of these results are doubtful; see the notes after them.", "values": {"sites": {"Mg1": {"Vzz_1e21_V_per_m2": -0.09, "asymmetry": 0.32, "isotope": "25Mg", "quadrupole_coupling_size_MHz": 0.436, "highest_NQR_line_MHz": 0.128}, "Mg2": {"Vzz_1e21_V_per_m2": 0.46, "asymmetry": 0.33, "isotope": "25Mg", "quadrupole_coupling_size_MHz": 2.21, "highest_NQR_line_MHz": 0.649}, "Mg3": {"Vzz_1e21_V_per_m2": 0.39, "asymmetry": 0.33, "isotope": "25Mg", "quadrupole_coupling_size_MHz": 1.89, "highest_NQR_line_MHz": 0.554}, "Ag": {"Vzz_1e21_V_per_m2": -1.64, "asymmetry": 0.37}, "Au": {"Vzz_1e21_V_per_m2": 2.13, "asymmetry": 0.41, "Vzz_axis": "along b", "isotope": "197Au", "quadrupole_coupling_size_MHz": 28.2, "highest_NQR_line_MHz": 14.5}}}, "structure": {"cell": {"a": 16.733, "b": 3.369, "c": 6.729, "beta": 101.7}, "sites": [["Mg", "4i", 0.0001, 0, 0.2692], ["Mg", "4i", 0.1882, 0, 0.8476], ["Mg", "4i", 0.1908, 0, 0.342], ["Ag", "4i", 0.4068, 0, 0.9516], ["Au", "4i", 0.3935, 0, 0.4489]], "relaxed_in": "r²SCAN", "starting_structure": "a calculated one from the Alexandria database"}, "ground_state": {"method": "r²SCAN", "program": "dft", "energy_above_hull_meV_per_atom": 45, "magnetic_order": "none"}, "notes_on_the_results": {"notes": ["At Au, a coarser mesh of k-points changes the gradient by 12%.", "By Löwdin's projections in the DFT code, Au's d orbitals hold 9.83 electrons, and dxy + dx²−y² − (dxz + dyz)/2 − dz² is 0.00, with z along the axis of Vzz. These counts move charge from anions to cations, so they compare only between sites with like neighbours, and to about 0.03 electron. A positive imbalance makes Vzz more positive, but uneven p orbitals, which aren't counted, often outweigh it.", "The gradient at Au is less sure than the known error says. Those of linear gold(I) were 11 to 38% too small, and those of square-planar gold(III) up to 1.9 mm/s off, most of all where the measured one is near zero.", "At Mg1, Mg2, Mg3 and Ag, a coarser mesh of k-points may change the gradient by up to a quarter, or by 0.04 × 10²¹ V/m² where it is small."]}, "run_times": {"this_property": ["r²SCAN single point with electric field gradients (10 atoms, 2,304 k-points): 46 s on 16 vCPUs (Intel Xeon).", "r²SCAN single point with electric field gradients on a coarser k-mesh as a check (10 atoms, 1,152 k-points): 1.7 min on 4 vCPUs (Intel Xeon).", "r²SCAN single point (10 atoms, 540 k-points): 18 s on 16 vCPUs (AMD EPYC).", "Together these used 24 vCPU-minutes."]}}